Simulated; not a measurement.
{"formula": "Zr6RuTe2", "space_group": "P-62m", "property": "shifts of the vibrations at Γ with pressure", "method": {"name": "harmonic modes at Γ, from force constants by perturbation theory in r²SCAN, in cells with 2% less and more volume, with the shape and atoms relaxed", "program": "The DFT code, with our own scripts for the modes and their slopes", "known_error": "In our only test on a metal, Sb, the slope was nearly twice the measured one, while in 14 insulators without moments, half of 62 measured slopes, all under 10 cm⁻¹ per GPa, were met within 0.4."}, "notes": ["A Grüneisen parameter is −d ln ν/d ln V, and a slope is that times the frequency over the bulk modulus, both at zero pressure and 0 K.", "In our tests, two codes' Grüneisen parameters differed by up to 0.15 for lines above 170 cm⁻¹, and mostly by up to 0.4 for those from 90 to 150, and none under 90 was compared. For a line near 90 cm⁻¹ that pressure softens fast, they were −5.9 and −4.4.", "In our tests on 20 non-magnetic metals in r²SCAN, 1.5 times the k-points along each axis changed the highest line's Grüneisen parameter by 3% or less in 18, and by 10 and 14% in the other two.", "The k-points can move a metal's low modes far: in our tests a denser mesh raised one by half in one metal, and made a large imaginary one real in another.", "The values leave out spin–orbit coupling."], "caution": "Some of these results are doubtful; see the notes after them.", "structure": {"cell": {"a": 7.881, "c": 3.629}, "sites": [["Zr", "3f", 0.4063, 0, 0], ["Zr", "3g", 0.753, 0, 0.5], ["Ru", "1a", 0, 0, 0], ["Te", "2d", "1/3", "2/3", 0.5]], "relaxed_in": "r²SCAN", "starting_structure": "a calculated one from the Materials Cloud three-dimensional crystals database, as copied in the data set Massive Atomic Diversity"}, "values": {"highest_mode_slope_cm-1_per_GPa": 3.0, "highest_mode_gruneisen_parameter": 1.64, "least_gruneisen_parameter_of_modes_from_50_cm-1": 0.9, "modes": [{"frequency_cm-1": 97, "symmetry": "E′", "allowed_in": "Raman and infrared", "gruneisen_parameter": 1.7, "slope_cm-1_per_GPa": 1.4, "kinetic_energy_and_motion": "Zr 58%, Te 23%, Ru 19%"}, {"frequency_cm-1": 107, "symmetry": "A2″", "allowed_in": "infrared", "gruneisen_parameter": 0.9, "slope_cm-1_per_GPa": 0.8, "kinetic_energy_and_motion": "Te 39%, Zr 35%, Ru 25%"}, {"frequency_cm-1": 108, "symmetry": "E′", "allowed_in": "Raman and infrared", "gruneisen_parameter": 1.4, "slope_cm-1_per_GPa": 1.2, "kinetic_energy_and_motion": "Te 41%, Zr 38%, Ru 21%"}, {"frequency_cm-1": 125, "symmetry": "A1″", "allowed_in": "neither Raman nor infrared", "gruneisen_parameter": 1.6, "slope_cm-1_per_GPa": 1.7, "kinetic_energy_and_motion": "Te 100%; stretches Zr–Te"}, {"frequency_cm-1": 129, "symmetry": "E″", "allowed_in": "Raman", "gruneisen_parameter": 1.4, "slope_cm-1_per_GPa": 1.5, "kinetic_energy_and_motion": "Zr 100%"}, {"frequency_cm-1": 132, "symmetry": "A1′", "allowed_in": "Raman", "gruneisen_parameter": 1.6, "slope_cm-1_per_GPa": 1.8, "kinetic_energy_and_motion": "Zr 100%"}, {"frequency_cm-1": 140, "symmetry": "A2′", "allowed_in": "neither Raman nor infrared", "gruneisen_parameter": 2.1, "slope_cm-1_per_GPa": 2.4, "kinetic_energy_and_motion": "Zr 100%; stretches Zr–Te"}, {"frequency_cm-1": 157, "symmetry": "E″", "allowed_in": "Raman", "gruneisen_parameter": 1.8, "slope_cm-1_per_GPa": 2.3, "kinetic_energy_and_motion": "Zr 100%"}, {"frequency_cm-1": 160, "symmetry": "E′", "allowed_in": "Raman and infrared", "gruneisen_parameter": 2.0, "slope_cm-1_per_GPa": 2.6, "kinetic_energy_and_motion": "Zr 66%, Te 27%"}, {"frequency_cm-1": 165, "symmetry": "A2′", "allowed_in": "neither Raman nor infrared", "gruneisen_parameter": 1.7, "slope_cm-1_per_GPa": 2.3, "kinetic_energy_and_motion": "Zr 100%"}, {"frequency_cm-1": 172, "symmetry": "A2″", "allowed_in": "infrared", "gruneisen_parameter": 2.02, "slope_cm-1_per_GPa": 2.9, "kinetic_energy_and_motion": "Ru 58%, Zr 31%"}, {"frequency_cm-1": 180, "symmetry": "E′", "allowed_in": "Raman and infrared", "gruneisen_parameter": 2.09, "slope_cm-1_per_GPa": 3.1, "kinetic_energy_and_motion": "Zr 50%, Te 37%; stretches Zr–Te"}, {"frequency_cm-1": 183, "symmetry": "A2″", "allowed_in": "infrared", "gruneisen_parameter": 2.11, "slope_cm-1_per_GPa": 3.2, "kinetic_energy_and_motion": "Zr 73%, Te 22%; stretches Zr–Te"}, {"frequency_cm-1": 195, "symmetry": "E′", "allowed_in": "Raman and infrared", "gruneisen_parameter": 1.99, "slope_cm-1_per_GPa": 3.2, "kinetic_energy_and_motion": "Zr 58%, Ru 28%"}, {"frequency_cm-1": 200, "symmetry": "E′", "allowed_in": "Raman and infrared", "gruneisen_parameter": 1.86, "slope_cm-1_per_GPa": 3.0, "kinetic_energy_and_motion": "Zr 70%, Te 30%; stretches Zr–Te"}, {"frequency_cm-1": 224, "symmetry": "A1′", "allowed_in": "Raman", "gruneisen_parameter": 1.64, "slope_cm-1_per_GPa": 3.0, "kinetic_energy_and_motion": "Zr 100%"}], "bulk_modulus_GPa": 122, "percent_change_of_axes_for_1_percent_of_volume": {"a": 0.32, "c": 0.35}}, "ground_state": {"method": "r²SCAN", "program": "dft", "energy_above_hull_meV_per_atom": 1, "magnetic_order": "none"}, "notes_on_the_results": {"notes": ["If it's really a metal, free electrons largely hide the infrared lines.", "Its harmonic spectrum, by frozen waves, has a mode of 8i cm⁻¹ at L, so the crystal may distort at 0 K, and all of this is for the undistorted structure."]}, "run_times": {"this_property": ["r²SCAN relaxation in a fixed cell, 5 runs (9 atoms, 686 k-points): from 11 s (1 step) to 29 s (4 steps) on 16 vCPUs (AMD EPYC), summing to 89 s.", "r²SCAN DFPT Γ-point phonons with their ground state, 3 runs (9 atoms, 686 k-points): 15 to 18 min each on 16 vCPUs (AMD EPYC), summing to 48 min.", "Together these used 13 vCPU-hours."]}}